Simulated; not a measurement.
{"formula": "AgInS2", "space_group": "R-3m", "property": "point defect", "of": {"defect": "interstitial In"}, "method": {"name": "r²SCAN supercell at one k-point, searched from several starting structures in PBEsol, corrected for its size, and set against HSE06's band edges", "program": "VASP 6.6.1, with our DFT code for the band edges and the permittivity, and pydefect 0.10.1 for the correction", "known_error": "This sort of defect wasn't checked systematically, but donors' levels deeper than 0.1 eV were 0.4 eV from measured ones on average, and anion vacancies' 0.6 eV; formation energies were 0.5 eV off for Schottky and Frenkel pairs, nearly all in halides, and a like calculation of neutral oxygen vacancies was 0.8 eV off."}, "notes": ["Charges from +3 to +1 were calculated, in a supercell of 48 atoms whose images lie 10.2 Å apart. There, at one mean-value k-point, away from Γ, VASP relaxed eight defect structures with PBEsol, and then, with r²SCAN, the best at each charge that the defect held. A relaxation stops, often at its first step in the second functional, once it is predicted to gain under 4 meV more in the first or 8 meV in the second, and that gain is counted. One that runs out of steps may have up to 50 meV left. The size correction (after Kumagai and Oba) uses a static permittivity of 17 to 28 by axis. Across a direct gap of only 0.43 eV that permittivity may be too large, and so the correction too small.", "Only its likeliest places were calculated, so a lower one may have been missed. Only the nearest neighbours are listed, so longer bonds may be left out.", "The remaining notes are on the crystal's structure and ground state.", "The measured crystal that matches it was made under high pressure, and may be only metastable at normal pressure.", "A real form can lie above another if it is made at high pressure or temperature. DFT can also misrank two forms, as r²SCAN puts rutile above anatase, and hcp Co above bcc.", "r²SCAN puts Cu's and Ag's filled d levels too high, so such a compound's gap is typically 0.6 to 1.1 eV too narrow, and can close."], "caution": "Some of these results are doubtful; see the notes after them.", "structure": {"cell": {"a": 3.787, "c": 19.266}, "sites": [["Ag", "3a", 0, 0, 0], ["In", "3b", 0, 0, 0.5], ["S", "6c", 0, 0, 0.2442]], "relaxed_in": "r²SCAN", "starting_structure": "a calculated one from the Materials Project"}, "values": {"host_band_gap_eV": 0.91, "stable_charges": [3, 2, 1, 0], "further_charges_may_be_stable": true, "transition_levels": [{"charges": "+3/+2", "above_valence_band_eV": 0.82, "below_conduction_band_eV": 0.09, "kind": "shallow donor"}, {"charges": "+2/+1", "above_valence_band_eV": 0.84, "below_conduction_band_eV": 0.07}, {"charges": "+1/0", "above_valence_band_eV": 0.9, "below_conduction_band_eV": 0.01, "kind": "shallow donor"}], "formation_energy_with_fermi_level_at_valence_band_top_eV": {"+3": -0.06, "+2": 0.76, "+1": 1.6, "0": 2.5}, "formation_energy_with_fermi_level_in_mid_gap_eV": 1.3, "growth_for_these_energies": {"favours_the_defect": "most", "chemical_potentials_from_elements_at_0_K_eV": {"In": -1.43}, "in_equilibrium_with": ["the phases into which the crystal would decompose, in its place", "elemental Ag", "solid AgIn₅S₈ from the Materials Project"]}, "opposite_growth": {"chemical_potentials_from_elements_at_0_K_eV": {"In": -1.94}, "in_equilibrium_with": ["the phases into which the crystal would decompose, in its place", "solid AgS₂ (structure by analogy)"], "adds_to_formation_energy_eV": 0.51}}, "ground_state": {"method": "r²SCAN", "program": "our DFT code", "energy_above_hull_meV_per_atom": 44, "magnetic_order": "none"}, "notes_on_the_results": {"notes": ["Aligned by the mean electrostatic potential, HSE06's valence-band top lies 0.45 eV below r²SCAN's, and its conduction-band bottom 0.07 eV above r²SCAN's, whose gap is 0.38 eV with the supercell's settings. Unless it is said below, a deep level stays put while those edges move, so its depth changes by that edge's shift.", "The level (+3/+2) is shallow: no deeper state of its electron was found by a search that began in PBEsol, and a hydrogen-like model with a calculated band mass of 0.43 free-electron masses binds it by roughly 0.09 eV. The level (+1/0) is shallow: no supercell had that charge, and a hydrogen-like model with a calculated band mass of 0.43 free-electron masses binds it by roughly 0.01 eV.", "At a charge of +3, it has 4 S at 2.40 to 2.54 Å, and 2 Ag atoms have moved 1.3 to 1.5 Å away from it. At a charge of +1, it has 4 S at 2.54 to 2.85 Å, 1 In at 2.73 Å and 3 Ag at 2.95 to 3.00 Å, and one In atom has moved 0.9 Å away from it.", "These energies put the crystal 13 meV per atom above its competing phases of other formulas, which is within the functional's error, so it is taken as level with them, which narrows the chemical potentials' range or fixes them. From its element at 0 K, whatever else that would form, it costs 1.43 eV less.", "No run was made at a charge of 0, so a deeper state there isn't ruled out. No run was made at a negative charge, since the search stops where PBEsol shows no level of the defect's own for more electrons, so such a state isn't ruled out.", "With the Fermi level less than 0.02 eV above the valence-band top its energy is below zero, so it would form until it had pushed the Fermi level back.", "The remaining notes are on the crystal's structure and ground state.", "The crystal lies 44 meV per atom above another structure of this formula, a measured one (COD 1509402) in space group I-42d."]}, "run_times": {"this_property": ["Our DFT code, r²SCAN single point (4 atoms, 108 k-points): 2 s on 4 vCPUs (AMD EPYC).", "Our DFT code, HSE06 single point with band energies (4 atoms, 196 k-points, bands at 2 k-points): 20 s on 16 vCPUs (AMD EPYC).", "Our DFT code, HSE06 single point (4 atoms, 196 k-points): 10 s on 16 vCPUs (AMD EPYC).", "Our DFT code, r²SCAN single point with band energies (4 atoms, 256 k-points, bands at 4 k-points): 3 s on 4 vCPUs (AMD EPYC).", "Our DFT code, r²SCAN DFPT Γ-point phonons, permittivity and Born charges with their ground state (4 atoms, 500 k-points, 2,916-point k-mesh for the density and further k-points of its own for the field's response): 32 s on 16 vCPUs (AMD EPYC).", "pydefect, finite-size charge corrections, 10 runs: 2 to 3 s each on 4 vCPUs, summing to 22 s.", "Its runs, timed or not, include those on the perfect crystal, and any on an element, but not those behind its hull of competing phases."]}}